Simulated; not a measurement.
{"material": "amorphous Ga₀.₉Sr₀.₁O₁.₄₅ on GaN", "family": "amorphous insulators on GaN and silicon carbide", "design": {"channel": "GaN", "host": "Ga", "guest": "Sr", "share": 0.1, "nitrogen": 0}, "what": "one periodic stack of amorphous Ga₀.₉Sr₀.₁O₁.₄₅ and GaN(0001), with two interfaces", "formula": "Ga166Sr5H18N120O83", "method": "Quenched from the melt with the learned potential PET-MAD, and partly relaxed in r²SCAN with the channel's inner planes held. The barriers use this stack's line-up, HSE06 edges for the channel, and dielectric-dependent PBE0 edges for the vibrating glass. The channel is two mirrored halves, whose backs are capped with hydrogen and face each other across a gap.", "check_against_measurements": {"summary": "Barriers for holes were compared with 18 photoemission values from three groups, mostly of simple oxides on GaN. A change of insulator within one group's values was 0.63 eV off, against 1.03 eV for predicting no change, but among the metal oxides alone it was hardly better than predicting no change. Barriers for electrons failed the same check (1.6 eV off, no better than no change), and oxynitrides, the interface's own dipole and the other properties are unchecked.", "properties": {"barrier for holes": {"bar": "missed, with an error in a change of 0.63 eV, where 0.5 was allowed and predicting no change gives 1.03", "least_change_taken_as_resolved": "0.65 eV"}}, "failed": {"barrier for electrons": "an error in a change of 1.63 eV, against a bar of 0.50 and 1.60 for predicting no change"}}, "known_limit": "Against 12 measured cases on GaN and SiC, ten of this method's conduction edges were within about 0.8 eV, as often high as low. MgO's was about 3 eV too low, and that of an oxide of Al and Ti 1.5 eV too high. So a change in the barrier for electrons between insulators was no better than predicting none.", "caveats": ["By our own rule, a cell is partly crystallised if its cations' strongest Bragg peak is over half a perfect crystal's. Glassy ones have 0.15 to 0.4 of it, and some lie between.", "The hybrid's gaps of these glasses can miss those of real films by about 2 eV either way. Silica's is 9.9 eV against a measured 8.9 (Afanas'ev and Stesmans, 2000), and MgO's barriers on GaN are 2.3 eV for holes and 0.1 for electrons, against a measured 1.2 and 2.8 (Supardan and colleagues, 2019)."], "against_photoemission": "This very pair wasn't compared. In the check's Ga₂O₃ on GaN, the insulator's conduction edge over the channel's valence edge is 0.38 eV below one group's measured value, and the barrier for holes is within 0.1 eV of one group's measured value. This design may miss by another amount.", "quench_ps": 13.8, "partly_crystallised": false, "strongest_bragg_peak_of_the_cations": 0.244, "barriers_ev": {"electrons": 0.923, "holes": 0.809}, "r2scan_gap_at_one_k_point_ev": 1.841, "largest_force_left_ev_angstrom": 0.089, "structure_from_learned_potential": {"lattice_angstrom": [[9.567, 5.524, 0.0], [-9.567, 5.524, 0.0], [0.0, 0.0, 47.04]], "sites_fractional": [["Ga", 0.0065, 0.4948, 0.5963], ["Ga", 0.1668, 0.8322, 0.596], ["Ga", 0.0029, 0.9979, 0.5961], ["Ga", 0.174, 0.3347, 0.5975], ["Ga", 0.3385, 0.6708, 0.5962], ["Ga", 0.3408, 0.1682, 0.5985], ["Ga", 0.5087, 0.5008, 0.595], ["Ga", 0.6669, 0.831, 0.5964], ["Ga", 0.5022, 0.9994, 0.5971], ["Ga", 0.6694, 0.3292, 0.5976], ["Ga", 0.8386, 0.6652, 0.5956], ["Ga", 0.8361, 0.1651, 0.5969], ["N", 0.1694, 0.6657, 0.5827], ["N", 0.3344, 0.9998, 0.5835], ["N", 0.1731, 0.1671, 0.5841], ["N", 0.3406, 0.504, 0.583], ["N", 0.5034, 0.835, 0.5827], ["N", 0.5046, 0.3309, 0.5825], ["N", 0.6735, 0.669, 0.5825], ["N", 0.8343, 0.9975, 0.5828], ["N", 0.6686, 0.1644, 0.5833], ["N", 0.8374, 0.4945, 0.5832], ["N", 0.0025, 0.8318, 0.5821], ["N", 0.0051, 0.3296, 0.583], ["Ga", 0.1669, 0.6665, 0.5413], ["Ga", 0.3335, 0.0005, 0.5418], ["Ga", 0.1681, 0.167, 0.5421], ["Ga", 0.3341, 0.5006, 0.5415], ["Ga", 0.5005, 0.8338, 0.5413], ["Ga", 0.5004, 0.3322, 0.5414], ["Ga", 0.6677, 0.6674, 0.5411], ["Ga", 0.8333, 0.9997, 0.5415], ["Ga", 0.6669, 0.1665, 0.5417], ["Ga", 0.8335, 0.4985, 0.5416], ["Ga", 0.0003, 0.8332, 0.541], ["Ga", 0.0007, 0.3326, 0.5415], ["N", 0.0, 0.5, 0.5276], ["N", 0.1667, 0.8333, 0.5276], ["N", 0.0, 0.0, 0.5276], ["N", 0.1667, 0.3333, 0.5276], ["N", 0.3333, 0.6667, 0.5276], ["N", 0.3333, 0.1667, 0.5276], ["N", 0.5, 0.5, 0.5276], ["N", 0.6667, 0.8333, 0.5276], ["N", 0.5, 0.0, 0.5276], ["N", 0.6667, 0.3333, 0.5276], ["N", 0.8333, 0.6667, 0.5276], ["N", 0.8333, 0.1667, 0.5276], ["Ga", 0.0, 0.5, 0.486], ["Ga", 0.1667, 0.8333, 0.486], ["Ga", 0.0, 0.0, 0.486], ["Ga", 0.1667, 0.3333, 0.486], ["Ga", 0.3333, 0.6667, 0.486], ["Ga", 0.3333, 0.1667, 0.486], ["Ga", 0.5, 0.5, 0.486], ["Ga", 0.6667, 0.8333, 0.486], ["Ga", 0.5, 0.0, 0.486], ["Ga", 0.6667, 0.3333, 0.486], ["Ga", 0.8333, 0.6667, 0.486], ["Ga", 0.8333, 0.1667, 0.486], ["N", 0.1667, 0.6667, 0.4724], ["N", 0.3333, 1.0, 0.4724], ["N", 0.1667, 0.1667, 0.4724], ["N", 0.3333, 0.5, 0.4724], ["N", 0.5, 0.8333, 0.4724], ["N", 0.5, 0.3333, 0.4724], ["N", 0.6667, 0.6667, 0.4724], ["N", 0.8333, 1.0, 0.4724], ["N", 0.6667, 0.1667, 0.4724], ["N", 0.8333, 0.5, 0.4724], ["N", 0.0, 0.8333, 0.4724], ["N", 1.0, 0.3333, 0.4724], ["Ga", 0.1667, 0.6667, 0.4308], ["Ga", 0.3333, 1.0, 0.4308], ["Ga", 0.1667, 0.1667, 0.4308], ["Ga", 0.3333, 0.5, 0.4308], ["Ga", 0.5, 0.8333, 0.4308], ["Ga", 0.5, 0.3333, 0.4308], ["Ga", 0.6667, 0.6667, 0.4308], ["Ga", 0.8333, 1.0, 0.4308], ["Ga", 0.6667, 0.1667, 0.4308], ["Ga", 0.8333, 0.5, 0.4308], ["Ga", 0.0, 0.8333, 0.4308], ["Ga", 1.0, 0.3333, 0.4308], ["N", 0.0, 0.5, 0.4172], ["N", 0.1667, 0.8333, 0.4172], ["N", 0.0, 0.0, 0.4172], ["N", 0.1667, 0.3333, 0.4172], ["N", 0.3333, 0.6667, 0.4172], ["N", 0.3333, 0.1667, 0.4172], ["N", 0.5, 0.5, 0.4172], ["N", 0.6667, 0.8333, 0.4172], ["N", 0.5, 0.0, 0.4172], ["N", 0.6667, 0.3333, 0.4172], ["N", 0.8333, 0.6667, 0.4172], ["N", 0.8333, 0.1667, 0.4172], ["Ga", 0.0, 0.5, 0.3756], ["Ga", 0.1667, 0.8333, 0.3756], ["Ga", 0.0, 0.0, 0.3756], ["Ga", 0.1667, 0.3333, 0.3756], ["Ga", 0.3333, 0.6667, 0.3756], ["Ga", 0.3333, 0.1667, 0.3756], ["Ga", 0.5, 0.5, 0.3756], ["Ga", 0.6667, 0.8333, 0.3756], ["Ga", 0.5, 0.0, 0.3756], ["Ga", 0.6667, 0.3333, 0.3756], ["Ga", 0.8333, 0.6667, 0.3756], ["Ga", 0.8333, 0.1667, 0.3756], ["N", 0.1667, 0.6667, 0.362], ["N", 0.3333, 1.0, 0.362], ["N", 0.1667, 0.1667, 0.362], ["N", 0.3333, 0.5, 0.362], ["N", 0.5, 0.8333, 0.362], ["N", 0.5, 0.3333, 0.362], ["N", 0.6667, 0.6667, 0.362], ["N", 0.8333, 1.0, 0.362], ["N", 0.6667, 0.1667, 0.362], ["N", 0.8333, 0.5, 0.362], ["N", 0.0, 0.8333, 0.362], ["N", 1.0, 0.3333, 0.362], ["H", 0.3333, 1.0, 0.3403], ["H", 0.1667, 0.1667, 0.3403], ["H", 0.3333, 0.5, 0.3403], ["H", 0.5, 0.8333, 0.3403], ["H", 0.6667, 0.6667, 0.3403], ["H", 0.6667, 0.1667, 0.3403], ["H", 0.8333, 0.5, 0.3403], ["H", 0.0, 0.8333, 0.3403], ["H", 1.0, 0.3333, 0.3403], ["Ga", 0.0029, 0.5036, 0.9989], ["Ga", 0.1671, 0.8334, 0.0003], ["Ga", 0.9991, 0.9988, 0.0033], ["Ga", 0.1626, 0.3309, 0.999], ["Ga", 0.3348, 0.6633, 0.9984], ["Ga", 0.3339, 0.1667, 0.0004], ["Ga", 0.5013, 0.4989, 0.0017], ["Ga", 0.6635, 0.8313, 0.0017], ["Ga", 0.4979, 0.9997, 0.9992], ["Ga", 0.6671, 0.3323, 0.001], ["Ga", 0.8364, 0.6705, 0.0007], ["Ga", 0.8299, 0.1656, 0.0025], ["N", 0.1703, 0.6674, 0.0131], ["N", 0.3328, 0.9997, 0.0134], ["N", 0.168, 0.169, 0.0134], ["N", 0.3307, 0.4954, 0.0133], ["N", 0.4962, 0.8325, 0.0129], ["N", 0.5004, 0.332, 0.0142], ["N", 0.6681, 0.666, 0.0145], ["N", 0.8296, 0.9985, 0.0151], ["N", 0.6629, 0.1642, 0.0142], ["N", 0.8351, 0.5011, 0.0127], ["N", 0.0033, 0.8343, 0.0151], ["N", 0.999, 0.3354, 0.0133], ["Ga", 0.1676, 0.6668, 0.0548], ["Ga", 0.3333, 0.9998, 0.0551], ["Ga", 0.1676, 0.1679, 0.0553], ["Ga", 0.3326, 0.4994, 0.055], ["Ga", 0.4989, 0.8331, 0.0549], ["Ga", 0.5001, 0.3331, 0.0555], ["Ga", 0.6672, 0.6666, 0.0557], ["Ga", 0.8325, 0.9996, 0.0561], ["Ga", 0.6656, 0.1659, 0.0556], ["Ga", 0.8341, 0.5003, 0.0549], ["Ga", 0.0008, 0.8332, 0.056], ["Ga", 0.0006, 0.3344, 0.0551], ["N", 0.0, 0.5, 0.0688], ["N", 0.1667, 0.8333, 0.0688], ["N", 0.0, 0.0, 0.0688], ["N", 0.1667, 0.3333, 0.0688], ["N", 0.3333, 0.6667, 0.0688], ["N", 0.3333, 0.1667, 0.0688], ["N", 0.5, 0.5, 0.0688], ["N", 0.6667, 0.8333, 0.0688], ["N", 0.5, 0.0, 0.0688], ["N", 0.6667, 0.3333, 0.0688], ["N", 0.8333, 0.6667, 0.0688], ["N", 0.8333, 0.1667, 0.0688], ["Ga", 0.0, 0.5, 0.1104], ["Ga", 0.1667, 0.8333, 0.1104], ["Ga", 0.0, 0.0, 0.1104], ["Ga", 0.1667, 0.3333, 0.1104], ["Ga", 0.3333, 0.6667, 0.1104], ["Ga", 0.3333, 0.1667, 0.1104], ["Ga", 0.5, 0.5, 0.1104], ["Ga", 0.6667, 0.8333, 0.1104], ["Ga", 0.5, 0.0, 0.1104], ["Ga", 0.6667, 0.3333, 0.1104], ["Ga", 0.8333, 0.6667, 0.1104], ["Ga", 0.8333, 0.1667, 0.1104], ["N", 0.1667, 0.6667, 0.124], ["N", 0.3333, 1.0, 0.124], ["N", 0.1667, 0.1667, 0.124], ["N", 0.3333, 0.5, 0.124], ["N", 0.5, 0.8333, 0.124], ["N", 0.5, 0.3333, 0.124], ["N", 0.6667, 0.6667, 0.124], ["N", 0.8333, 1.0, 0.124], ["N", 0.6667, 0.1667, 0.124], ["N", 0.8333, 0.5, 0.124], ["N", 0.0, 0.8333, 0.124], ["N", 1.0, 0.3333, 0.124], ["Ga", 0.1667, 0.6667, 0.1656], ["Ga", 0.3333, 1.0, 0.1656], ["Ga", 0.1667, 0.1667, 0.1656], ["Ga", 0.3333, 0.5, 0.1656], ["Ga", 0.5, 0.8333, 0.1656], ["Ga", 0.5, 0.3333, 0.1656], ["Ga", 0.6667, 0.6667, 0.1656], ["Ga", 0.8333, 1.0, 0.1656], ["Ga", 0.6667, 0.1667, 0.1656], ["Ga", 0.8333, 0.5, 0.1656], ["Ga", 0.0, 0.8333, 0.1656], ["Ga", 1.0, 0.3333, 0.1656], ["N", 0.0, 0.5, 0.1792], ["N", 0.1667, 0.8333, 0.1792], ["N", 0.0, 0.0, 0.1792], ["N", 0.1667, 0.3333, 0.1792], ["N", 0.3333, 0.6667, 0.1792], ["N", 0.3333, 0.1667, 0.1792], ["N", 0.5, 0.5, 0.1792], ["N", 0.6667, 0.8333, 0.1792], ["N", 0.5, 0.0, 0.1792], ["N", 0.6667, 0.3333, 0.1792], ["N", 0.8333, 0.6667, 0.1792], ["N", 0.8333, 0.1667, 0.1792], ["Ga", 0.0, 0.5, 0.2208], ["Ga", 0.1667, 0.8333, 0.2208], ["Ga", 0.0, 0.0, 0.2208], ["Ga", 0.1667, 0.3333, 0.2208], ["Ga", 0.3333, 0.6667, 0.2208], ["Ga", 0.3333, 0.1667, 0.2208], ["Ga", 0.5, 0.5, 0.2208], ["Ga", 0.6667, 0.8333, 0.2208], ["Ga", 0.5, 0.0, 0.2208], ["Ga", 0.6667, 0.3333, 0.2208], ["Ga", 0.8333, 0.6667, 0.2208], ["Ga", 0.8333, 0.1667, 0.2208], ["N", 0.1667, 0.6667, 0.2345], ["N", 0.3333, 1.0, 0.2345], ["N", 0.1667, 0.1667, 0.2345], ["N", 0.3333, 0.5, 0.2345], ["N", 0.5, 0.8333, 0.2345], ["N", 0.5, 0.3333, 0.2345], ["N", 0.6667, 0.6667, 0.2345], ["N", 0.8333, 1.0, 0.2345], ["N", 0.6667, 0.1667, 0.2345], ["N", 0.8333, 0.5, 0.2345], ["N", 0.0, 0.8333, 0.2345], ["N", 1.0, 0.3333, 0.2345], ["H", 0.3333, 1.0, 0.2561], ["H", 0.1667, 0.1667, 0.2561], ["H", 0.3333, 0.5, 0.2561], ["H", 0.5, 0.8333, 0.2561], ["H", 0.6667, 0.6667, 0.2561], ["H", 0.6667, 0.1667, 0.2561], ["H", 0.8333, 0.5, 0.2561], ["H", 0.0, 0.8333, 0.2561], ["H", 1.0, 0.3333, 0.2561], ["Ga", 0.538, 0.209, 0.8325], ["Ga", 0.0262, 0.5676, 0.7717], ["O", 0.3332, 0.0569, 0.7366], ["Sr", 0.8532, 0.277, 0.6796], ["O", 0.732, 0.0832, 0.787], ["O", 0.4787, 0.9954, 0.6362], ["Ga", 0.0309, 0.2534, 0.8466], ["Ga", 0.4579, 0.0103, 0.7127], ["O", 0.1351, 0.1804, 0.8309], ["O", 0.6545, 0.8073, 0.9628], ["O", 0.2031, 0.0753, 0.7798], ["O", 0.2978, 0.7337, 0.736], ["O", 0.0351, 0.4959, 0.6363], ["Sr", 0.8378, 0.7767, 0.7694], ["Ga", 0.157, 0.4406, 0.8046], ["O", 0.0352, 0.541, 0.9593], ["Ga", 0.3195, 0.8396, 0.6557], ["Ga", 0.5279, 0.6467, 0.9409], ["O", 0.5142, 0.4914, 0.9625], ["O", 0.8173, 0.1633, 0.9629], ["O", 0.385, 0.5417, 0.6716], ["Ga", 0.3076, 0.0042, 0.8691], ["Ga", 0.8088, 0.8625, 0.7042], ["O", 0.7103, 0.8614, 0.7371], ["O", 0.1752, 0.8409, 0.9601], ["O", 0.9929, 0.558, 0.7305], ["O", 0.357, 0.1545, 0.8454], ["O", 0.1462, 0.4425, 0.8483], ["O", 0.2823, 0.9858, 0.9067], ["O", 0.5235, 0.3382, 0.9086], ["O", 0.8763, 0.0078, 0.92], ["O", 0.504, 0.8553, 0.8142], ["O", 0.5411, 0.4981, 0.6332], ["O", 0.3669, 0.1898, 0.6388], ["Ga", 0.3261, 0.0012, 0.9427], ["O", 0.344, 0.628, 0.9597], ["Ga", 0.0102, 0.6409, 0.6519], ["O", 0.1533, 0.8173, 0.6357], ["O", 0.8665, 0.5372, 0.6795], ["O", 0.6558, 0.9365, 0.8729], ["Ga", 0.2099, 0.5166, 0.6551], ["O", 0.9382, 0.9084, 0.812], ["Ga", 0.3373, 0.3079, 0.8332], ["O", 0.835, 0.1527, 0.6356], ["Ga", 0.6934, 0.5577, 0.8296], ["O", 0.4881, 0.0282, 0.8594], ["O", 0.8608, 0.214, 0.7313], ["Sr", 0.0746, 0.6145, 0.8629], ["Ga", 0.6969, 0.4916, 0.6537], ["O", 0.3454, 0.4011, 0.8666], ["O", 0.9596, 0.0877, 0.7655], ["O", 0.7339, 0.5698, 0.7332], ["O", 0.6634, 0.8382, 0.6366], ["O", 0.8762, 0.7117, 0.9624], ["Ga", 0.4879, 0.8573, 0.8526], ["O", 0.9058, 0.8623, 0.8732], ["O", 0.9755, 0.2801, 0.8109], ["Ga", 0.5319, 0.7263, 0.6652], ["Ga", 0.1627, 0.6095, 0.713], ["Ga", 0.6978, 0.1293, 0.8728], ["O", 0.6448, 0.6163, 0.7974], ["O", 0.6659, 0.3169, 0.638], ["Ga", 0.5381, 0.0074, 0.7866], ["O", 0.8497, 0.4297, 0.7848], ["O", 0.5731, 0.186, 0.7949], ["Ga", 0.0096, 0.6854, 0.9427], ["Ga", 0.0537, 0.0797, 0.7975], ["O", 0.5642, 0.4136, 0.6826], ["Ga", 0.2887, 0.5287, 0.879], ["Ga", 0.8282, 0.8485, 0.9453], ["Ga", 0.8324, 0.972, 0.8818], ["O", 0.6543, 0.3143, 0.9616], ["O", 0.4315, 0.5607, 0.909], ["Ga", 0.5049, 0.1535, 0.6578], ["O", 0.1458, 0.4942, 0.9048], ["Ga", 0.3838, 0.3688, 0.6549], ["O", 0.3186, 0.4207, 0.8036], ["Ga", 0.7618, 0.0432, 0.7498], ["Ga", 0.8146, 0.686, 0.8911], ["Ga", 0.9646, 0.149, 0.9461], ["Ga", 0.2849, 0.4099, 0.7073], ["Ga", 0.7998, 0.2635, 0.8041], ["O", 0.0521, 0.7543, 0.7694], ["O", 0.9862, 0.984, 0.6346], ["O", 0.8818, 0.6404, 0.8382], ["O", 0.3447, 0.6953, 0.6364], ["Ga", 0.5022, 0.4622, 0.8883], ["O", 0.169, 0.6818, 0.6771], ["O", 0.1057, 0.4396, 0.765], ["O", 0.1202, 0.3196, 0.9585], ["O", 0.956, 0.8271, 0.7105], ["Ga", 0.216, 0.9195, 0.7648], ["O", 0.4952, 0.0173, 0.9589], ["Ga", 0.3482, 0.7359, 0.7911], ["O", 0.5964, 0.1701, 0.6932], ["O", 0.7143, 0.7139, 0.9195], ["Ga", 0.0312, 0.2658, 0.7485], ["O", 0.3399, 0.7058, 0.8667], ["O", 0.6746, 0.706, 0.6851], ["O", 0.6603, 0.5841, 0.8685], ["O", 0.85, 0.6393, 0.6341], ["O", 0.4529, 0.6787, 0.7704], ["O", 0.2124, 0.3654, 0.6358], ["O", 0.1999, 0.2804, 0.7377], ["O", 0.4707, 0.3652, 0.7599], ["Ga", 0.8364, 0.9962, 0.6475], ["Sr", 0.142, 0.0257, 0.6751], ["Ga", 0.5929, 0.5468, 0.7087], ["O", 0.8766, 0.026, 0.6855], ["Ga", 0.6672, 0.1658, 0.9438], ["O", 0.139, 0.4434, 0.6957], ["O", 0.3509, 0.1689, 0.9607], ["O", 0.4476, 0.5558, 0.7258], ["O", 0.9785, 0.0048, 0.965], ["O", 0.1569, 0.8583, 0.8519], ["Ga", 0.9909, 0.8354, 0.8401], ["Ga", 0.5073, 0.3342, 0.9457], ["Ga", 0.9001, 0.6393, 0.7131], ["O", 0.344, 0.9003, 0.7854], ["Sr", 0.6655, 0.3255, 0.7481], ["O", 0.8964, 0.1557, 0.8716], ["O", 0.2823, 0.2702, 0.6862], ["O", 0.4934, 0.8244, 0.693], ["O", 0.5552, 0.9844, 0.7439], ["O", 0.7059, 0.1943, 0.9077], ["Ga", 0.3079, 0.206, 0.7516], ["O", 0.3399, 0.9772, 0.6815], ["O", 0.7253, 0.2498, 0.842], ["Ga", 0.4738, 0.5196, 0.7785], ["Ga", 0.4795, 0.7544, 0.7314], ["Ga", 0.1735, 0.5029, 0.9419], ["O", 0.5422, 0.3799, 0.8295], ["O", 0.9534, 0.6583, 0.906], ["O", 0.1693, 0.617, 0.8036]]}, "structure_after_r2scan": {"lattice_angstrom": [[9.567, 5.524, 0.0], [-9.567, 5.524, 0.0], [0.0, 0.0, 47.04]], "sites_fractional": [["Ga", 0.0045, 0.4971, 0.5967], ["Ga", 0.1669, 0.8339, 0.5964], ["Ga", 0.0009, 0.9984, 0.5963], ["Ga", 0.1712, 0.3338, 0.5963], ["Ga", 0.3356, 0.6715, 0.5961], ["Ga", 0.3389, 0.1691, 0.598], ["Ga", 0.5071, 0.5014, 0.5945], ["Ga", 0.6654, 0.8318, 0.5959], ["Ga", 0.5001, 0.9995, 0.5977], ["Ga", 0.6675, 0.3301, 0.5975], ["Ga", 0.8375, 0.6665, 0.5953], ["Ga", 0.8342, 0.1667, 0.5965], ["N", 0.1675, 0.6666, 0.5827], ["N", 0.3339, 0.0009, 0.5835], ["N", 0.1709, 0.1664, 0.5837], ["N", 0.339, 0.5051, 0.5829], ["N", 0.501, 0.8353, 0.5828], ["N", 0.5033, 0.3316, 0.5822], ["N", 0.6725, 0.6699, 0.5822], ["N", 0.833, 0.9988, 0.5826], ["N", 0.6662, 0.1648, 0.5833], ["N", 0.8359, 0.4954, 0.5832], ["N", 0.0021, 0.8332, 0.5822], ["N", 0.0032, 0.3319, 0.5829], ["Ga", 0.1666, 0.6667, 0.5414], ["Ga", 0.3335, 0.0005, 0.5419], ["Ga", 0.1678, 0.1666, 0.5419], ["Ga", 0.334, 0.501, 0.5414], ["Ga", 0.5001, 0.834, 0.5414], ["Ga", 0.5004, 0.3323, 0.5413], ["Ga", 0.6678, 0.6676, 0.541], ["Ga", 0.8333, 0.9999, 0.5415], ["Ga", 0.6663, 0.1664, 0.5418], ["Ga", 0.8334, 0.4986, 0.5416], ["Ga", 0.0004, 0.8335, 0.5412], ["Ga", 0.0003, 0.3331, 0.5415], ["N", 0.0, 0.5, 0.5276], ["N", 0.1667, 0.8333, 0.5276], ["N", 0.0, 0.0, 0.5276], ["N", 0.1667, 0.3333, 0.5276], ["N", 0.3333, 0.6667, 0.5276], ["N", 0.3333, 0.1667, 0.5276], ["N", 0.5, 0.5, 0.5276], ["N", 0.6667, 0.8333, 0.5276], ["N", 0.5, 0.0, 0.5276], ["N", 0.6667, 0.3333, 0.5276], ["N", 0.8333, 0.6667, 0.5276], ["N", 0.8333, 0.1667, 0.5276], ["Ga", 0.0, 0.5, 0.486], ["Ga", 0.1667, 0.8333, 0.486], ["Ga", 0.0, 0.0, 0.486], ["Ga", 0.1667, 0.3333, 0.486], ["Ga", 0.3333, 0.6667, 0.486], ["Ga", 0.3333, 0.1667, 0.486], ["Ga", 0.5, 0.5, 0.486], ["Ga", 0.6667, 0.8333, 0.486], ["Ga", 0.5, 0.0, 0.486], ["Ga", 0.6667, 0.3333, 0.486], ["Ga", 0.8333, 0.6667, 0.486], ["Ga", 0.8333, 0.1667, 0.486], ["N", 0.1667, 0.6667, 0.4724], ["N", 0.3333, 1.0, 0.4724], ["N", 0.1667, 0.1667, 0.4724], ["N", 0.3333, 0.5, 0.4724], ["N", 0.5, 0.8333, 0.4724], ["N", 0.5, 0.3333, 0.4724], ["N", 0.6667, 0.6667, 0.4724], ["N", 0.8333, 1.0, 0.4724], ["N", 0.6667, 0.1667, 0.4724], ["N", 0.8333, 0.5, 0.4724], ["N", 0.0, 0.8333, 0.4724], ["N", 1.0, 0.3333, 0.4724], ["Ga", 0.1667, 0.6667, 0.4308], ["Ga", 0.3333, 1.0, 0.4308], ["Ga", 0.1667, 0.1667, 0.4308], ["Ga", 0.3333, 0.5, 0.4308], ["Ga", 0.5, 0.8333, 0.4308], ["Ga", 0.5, 0.3333, 0.4308], ["Ga", 0.6667, 0.6667, 0.4308], ["Ga", 0.8333, 1.0, 0.4308], ["Ga", 0.6667, 0.1667, 0.4308], ["Ga", 0.8333, 0.5, 0.4308], ["Ga", 0.0, 0.8333, 0.4308], ["Ga", 1.0, 0.3333, 0.4308], ["N", 0.0, 0.5, 0.4172], ["N", 0.1667, 0.8333, 0.4172], ["N", 0.0, 0.0, 0.4172], ["N", 0.1667, 0.3333, 0.4172], ["N", 0.3333, 0.6667, 0.4172], ["N", 0.3333, 0.1667, 0.4172], ["N", 0.5, 0.5, 0.4172], ["N", 0.6667, 0.8333, 0.4172], ["N", 0.5, 0.0, 0.4172], ["N", 0.6667, 0.3333, 0.4172], ["N", 0.8333, 0.6667, 0.4172], ["N", 0.8333, 0.1667, 0.4172], ["Ga", 0.0, 0.5, 0.3756], ["Ga", 0.1667, 0.8333, 0.3756], ["Ga", 0.0, 0.0, 0.3756], ["Ga", 0.1667, 0.3333, 0.3756], ["Ga", 0.3333, 0.6667, 0.3756], ["Ga", 0.3333, 0.1667, 0.3756], ["Ga", 0.5, 0.5, 0.3756], ["Ga", 0.6667, 0.8333, 0.3756], ["Ga", 0.5, 0.0, 0.3756], ["Ga", 0.6667, 0.3333, 0.3756], ["Ga", 0.8333, 0.6667, 0.3756], ["Ga", 0.8333, 0.1667, 0.3756], ["N", 0.1667, 0.6667, 0.362], ["N", 0.3333, 1.0, 0.362], ["N", 0.1667, 0.1667, 0.362], ["N", 0.3333, 0.5, 0.362], ["N", 0.5, 0.8333, 0.362], ["N", 0.5, 0.3333, 0.362], ["N", 0.6667, 0.6667, 0.362], ["N", 0.8333, 1.0, 0.362], ["N", 0.6667, 0.1667, 0.362], ["N", 0.8333, 0.5, 0.362], ["N", 0.0, 0.8333, 0.362], ["N", 1.0, 0.3333, 0.362], ["H", 0.3333, 1.0, 0.3403], ["H", 0.1667, 0.1667, 0.3403], ["H", 0.3333, 0.5, 0.3403], ["H", 0.5, 0.8333, 0.3403], ["H", 0.6667, 0.6667, 0.3403], ["H", 0.6667, 0.1667, 0.3403], ["H", 0.8333, 0.5, 0.3403], ["H", 0.0, 0.8333, 0.3403], ["H", 1.0, 0.3333, 0.3403], ["Ga", 0.0003, 0.5046, 0.9986], ["Ga", 0.165, 0.8339, 0.9999], ["Ga", 0.9972, 0.9995, 0.0025], ["Ga", 0.1607, 0.3319, 0.9984], ["Ga", 0.3322, 0.6641, 0.9984], ["Ga", 0.3319, 0.1671, 0.0], ["Ga", 0.499, 0.4997, 0.0013], ["Ga", 0.6613, 0.8323, 0.0016], ["Ga", 0.4954, 0.0, 0.999], ["Ga", 0.6648, 0.3331, 0.0004], ["Ga", 0.8339, 0.6717, 0.0004], ["Ga", 0.8277, 0.1667, 0.0019], ["N", 0.1679, 0.6681, 0.0131], ["N", 0.3307, 0.0002, 0.0134], ["N", 0.1659, 0.1697, 0.013], ["N", 0.3287, 0.496, 0.0132], ["N", 0.4941, 0.8332, 0.013], ["N", 0.4985, 0.3327, 0.014], ["N", 0.6658, 0.6667, 0.0144], ["N", 0.8283, 0.9999, 0.0148], ["N", 0.661, 0.1651, 0.014], ["N", 0.8328, 0.5019, 0.0125], ["N", 0.0015, 0.8355, 0.0148], ["N", 0.9973, 0.3362, 0.0131], ["Ga", 0.1673, 0.667, 0.0547], ["Ga", 0.333, 0.9998, 0.055], ["Ga", 0.1673, 0.1681, 0.055], ["Ga", 0.3322, 0.4993, 0.0548], ["Ga", 0.4985, 0.8333, 0.0549], ["Ga", 0.4998, 0.3332, 0.0553], ["Ga", 0.667, 0.6666, 0.0556], ["Ga", 0.8323, 0.9998, 0.0558], ["Ga", 0.6654, 0.1661, 0.0554], ["Ga", 0.8338, 0.5004, 0.0547], ["Ga", 0.0006, 0.8334, 0.0557], ["Ga", 0.0004, 0.3345, 0.0549], ["N", 0.0, 0.5, 0.0688], ["N", 0.1667, 0.8333, 0.0688], ["N", 0.0, 0.0, 0.0688], ["N", 0.1667, 0.3333, 0.0688], ["N", 0.3333, 0.6667, 0.0688], ["N", 0.3333, 0.1667, 0.0688], ["N", 0.5, 0.5, 0.0688], ["N", 0.6667, 0.8333, 0.0688], ["N", 0.5, 0.0, 0.0688], ["N", 0.6667, 0.3333, 0.0688], ["N", 0.8333, 0.6667, 0.0688], ["N", 0.8333, 0.1667, 0.0688], ["Ga", 0.0, 0.5, 0.1104], ["Ga", 0.1667, 0.8333, 0.1104], ["Ga", 0.0, 0.0, 0.1104], ["Ga", 0.1667, 0.3333, 0.1104], ["Ga", 0.3333, 0.6667, 0.1104], ["Ga", 0.3333, 0.1667, 0.1104], ["Ga", 0.5, 0.5, 0.1104], ["Ga", 0.6667, 0.8333, 0.1104], ["Ga", 0.5, 0.0, 0.1104], ["Ga", 0.6667, 0.3333, 0.1104], ["Ga", 0.8333, 0.6667, 0.1104], ["Ga", 0.8333, 0.1667, 0.1104], ["N", 0.1667, 0.6667, 0.124], ["N", 0.3333, 1.0, 0.124], ["N", 0.1667, 0.1667, 0.124], ["N", 0.3333, 0.5, 0.124], ["N", 0.5, 0.8333, 0.124], ["N", 0.5, 0.3333, 0.124], ["N", 0.6667, 0.6667, 0.124], ["N", 0.8333, 1.0, 0.124], ["N", 0.6667, 0.1667, 0.124], ["N", 0.8333, 0.5, 0.124], ["N", 0.0, 0.8333, 0.124], ["N", 1.0, 0.3333, 0.124], ["Ga", 0.1667, 0.6667, 0.1656], ["Ga", 0.3333, 1.0, 0.1656], ["Ga", 0.1667, 0.1667, 0.1656], ["Ga", 0.3333, 0.5, 0.1656], ["Ga", 0.5, 0.8333, 0.1656], ["Ga", 0.5, 0.3333, 0.1656], ["Ga", 0.6667, 0.6667, 0.1656], ["Ga", 0.8333, 1.0, 0.1656], ["Ga", 0.6667, 0.1667, 0.1656], ["Ga", 0.8333, 0.5, 0.1656], ["Ga", 0.0, 0.8333, 0.1656], ["Ga", 1.0, 0.3333, 0.1656], ["N", 0.0, 0.5, 0.1792], ["N", 0.1667, 0.8333, 0.1792], ["N", 0.0, 0.0, 0.1792], ["N", 0.1667, 0.3333, 0.1792], ["N", 0.3333, 0.6667, 0.1792], ["N", 0.3333, 0.1667, 0.1792], ["N", 0.5, 0.5, 0.1792], ["N", 0.6667, 0.8333, 0.1792], ["N", 0.5, 0.0, 0.1792], ["N", 0.6667, 0.3333, 0.1792], ["N", 0.8333, 0.6667, 0.1792], ["N", 0.8333, 0.1667, 0.1792], ["Ga", 0.0, 0.5, 0.2208], ["Ga", 0.1667, 0.8333, 0.2208], ["Ga", 0.0, 0.0, 0.2208], ["Ga", 0.1667, 0.3333, 0.2208], ["Ga", 0.3333, 0.6667, 0.2208], ["Ga", 0.3333, 0.1667, 0.2208], ["Ga", 0.5, 0.5, 0.2208], ["Ga", 0.6667, 0.8333, 0.2208], ["Ga", 0.5, 0.0, 0.2208], ["Ga", 0.6667, 0.3333, 0.2208], ["Ga", 0.8333, 0.6667, 0.2208], ["Ga", 0.8333, 0.1667, 0.2208], ["N", 0.1667, 0.6667, 0.2345], ["N", 0.3333, 1.0, 0.2345], ["N", 0.1667, 0.1667, 0.2345], ["N", 0.3333, 0.5, 0.2345], ["N", 0.5, 0.8333, 0.2345], ["N", 0.5, 0.3333, 0.2345], ["N", 0.6667, 0.6667, 0.2345], ["N", 0.8333, 1.0, 0.2345], ["N", 0.6667, 0.1667, 0.2345], ["N", 0.8333, 0.5, 0.2345], ["N", 0.0, 0.8333, 0.2345], ["N", 1.0, 0.3333, 0.2345], ["H", 0.3333, 1.0, 0.2561], ["H", 0.1667, 0.1667, 0.2561], ["H", 0.3333, 0.5, 0.2561], ["H", 0.5, 0.8333, 0.2561], ["H", 0.6667, 0.6667, 0.2561], ["H", 0.6667, 0.1667, 0.2561], ["H", 0.8333, 0.5, 0.2561], ["H", 0.0, 0.8333, 0.2561], ["H", 1.0, 0.3333, 0.2561], ["Ga", 0.521, 0.2126, 0.8327], ["Ga", 0.0103, 0.572, 0.7719], ["O", 0.3055, 0.0639, 0.7357], ["Sr", 0.8422, 0.2814, 0.6792], ["O", 0.7136, 0.0936, 0.7862], ["O", 0.4756, 0.9959, 0.6367], ["Ga", 0.0178, 0.2615, 0.8472], ["Ga", 0.4438, 0.0401, 0.7142], ["O", 0.1165, 0.1822, 0.8318], ["O", 0.6491, 0.8096, 0.9629], ["O", 0.1848, 0.0838, 0.7805], ["O", 0.2871, 0.7252, 0.7375], ["O", 0.0338, 0.5032, 0.6369], ["Sr", 0.816, 0.7852, 0.769], ["Ga", 0.1435, 0.4468, 0.8044], ["O", 0.0296, 0.5429, 0.9592], ["Ga", 0.3202, 0.8406, 0.659], ["Ga", 0.5227, 0.649, 0.9406], ["O", 0.5091, 0.4925, 0.962], ["O", 0.8135, 0.1672, 0.9624], ["O", 0.3771, 0.535, 0.6695], ["Ga", 0.2953, 0.0044, 0.8687], ["Ga", 0.792, 0.8659, 0.7039], ["O", 0.682, 0.8671, 0.735], ["O", 0.17, 0.8417, 0.9599], ["O", 0.9791, 0.5601, 0.731], ["O", 0.3391, 0.1558, 0.8459], ["O", 0.134, 0.4506, 0.848], ["O", 0.2751, 0.9818, 0.9066], ["O", 0.5095, 0.3384, 0.9081], ["O", 0.8628, 0.01, 0.9198], ["O", 0.4834, 0.8583, 0.8109], ["O", 0.5392, 0.5006, 0.6326], ["O", 0.3641, 0.1932, 0.638], ["Ga", 0.3213, 0.0008, 0.9424], ["O", 0.3383, 0.6302, 0.9598], ["Ga", 0.0079, 0.649, 0.6528], ["O", 0.1556, 0.8205, 0.6358], ["O", 0.8567, 0.542, 0.6798], ["O", 0.6442, 0.9389, 0.8696], ["Ga", 0.203, 0.5083, 0.6533], ["O", 0.9216, 0.9088, 0.8121], ["Ga", 0.3186, 0.3081, 0.8339], ["O", 0.8305, 0.1559, 0.6352], ["Ga", 0.6788, 0.5598, 0.8305], ["O", 0.4742, 0.0299, 0.8575], ["O", 0.847, 0.2177, 0.7304], ["Sr", 0.0634, 0.6207, 0.863], ["Ga", 0.6933, 0.494, 0.6535], ["O", 0.3289, 0.4031, 0.8672], ["O", 0.9378, 0.0858, 0.7659], ["O", 0.7194, 0.5739, 0.7329], ["O", 0.6575, 0.8392, 0.6358], ["O", 0.8704, 0.7139, 0.9622], ["Ga", 0.4743, 0.8592, 0.8494], ["O", 0.8931, 0.8669, 0.8735], ["O", 0.9617, 0.2839, 0.8112], ["Ga", 0.5193, 0.7211, 0.6629], ["Ga", 0.1485, 0.612, 0.7132], ["Ga", 0.6819, 0.1297, 0.8717], ["O", 0.6331, 0.6169, 0.798], ["O", 0.6627, 0.3193, 0.6378], ["Ga", 0.5169, 0.0159, 0.7865], ["O", 0.8356, 0.4355, 0.7858], ["O", 0.5482, 0.1916, 0.7949], ["Ga", 0.003, 0.6872, 0.9424], ["Ga", 0.0326, 0.0832, 0.7984], ["O", 0.5542, 0.4155, 0.6815], ["Ga", 0.278, 0.5357, 0.8786], ["Ga", 0.8214, 0.8513, 0.9447], ["Ga", 0.8186, 0.9764, 0.8814], ["O", 0.6494, 0.3151, 0.9611], ["O", 0.4208, 0.5661, 0.9091], ["Ga", 0.498, 0.1547, 0.6575], ["O", 0.1367, 0.501, 0.9048], ["Ga", 0.3818, 0.3682, 0.6548], ["O", 0.302, 0.4211, 0.804], ["Ga", 0.7354, 0.0497, 0.7486], ["Ga", 0.8036, 0.6878, 0.8903], ["Ga", 0.9596, 0.151, 0.9455], ["Ga", 0.2675, 0.4064, 0.7059], ["Ga", 0.788, 0.2691, 0.8045], ["O", 0.0301, 0.7582, 0.7687], ["O", 0.9795, 0.9854, 0.6347], ["O", 0.8668, 0.6436, 0.8404], ["O", 0.3352, 0.6929, 0.6365], ["Ga", 0.487, 0.4638, 0.8885], ["O", 0.1532, 0.7056, 0.6807], ["O", 0.087, 0.4378, 0.765], ["O", 0.1161, 0.3216, 0.958], ["O", 0.9377, 0.8306, 0.7112], ["Ga", 0.1912, 0.927, 0.7655], ["O", 0.4902, 0.0167, 0.9589], ["Ga", 0.3309, 0.7388, 0.7846], ["O", 0.5895, 0.1845, 0.6933], ["O", 0.7053, 0.7152, 0.9196], ["Ga", 0.0116, 0.2639, 0.7491], ["O", 0.3301, 0.7117, 0.8658], ["O", 0.6612, 0.7086, 0.6848], ["O", 0.6442, 0.5881, 0.869], ["O", 0.8479, 0.6418, 0.6338], ["O", 0.446, 0.6777, 0.7691], ["O", 0.2033, 0.3585, 0.6346], ["O", 0.1781, 0.2796, 0.7363], ["O", 0.4536, 0.3713, 0.7595], ["Ga", 0.8297, 0.9987, 0.6473], ["Sr", 0.1311, 0.0233, 0.6762], ["Ga", 0.5799, 0.5469, 0.7077], ["O", 0.8629, 0.0291, 0.6853], ["Ga", 0.6614, 0.1653, 0.9434], ["O", 0.1317, 0.4536, 0.6934], ["O", 0.3468, 0.1689, 0.9604], ["O", 0.4306, 0.5538, 0.7231], ["O", 0.9742, 0.007, 0.9642], ["O", 0.1433, 0.862, 0.8514], ["Ga", 0.9765, 0.8395, 0.8404], ["Ga", 0.5024, 0.3353, 0.9452], ["Ga", 0.8881, 0.6438, 0.7135], ["O", 0.3237, 0.9039, 0.7824], ["Sr", 0.6523, 0.3335, 0.7496], ["O", 0.8823, 0.1613, 0.8719], ["O", 0.2705, 0.2683, 0.6855], ["O", 0.4632, 0.8105, 0.6894], ["O", 0.5413, 0.0122, 0.7436], ["O", 0.6832, 0.189, 0.907], ["Ga", 0.2886, 0.2137, 0.7521], ["O", 0.3382, 0.9913, 0.6812], ["O", 0.7103, 0.2542, 0.8418], ["Ga", 0.4603, 0.5211, 0.7801], ["Ga", 0.4631, 0.7429, 0.7284], ["Ga", 0.1689, 0.5062, 0.9417], ["O", 0.525, 0.3834, 0.8304], ["O", 0.9437, 0.6625, 0.906], ["O", 0.158, 0.6239, 0.8015]]}, "definitions": "The barrier for holes is the channel's valence edge less the insulator's, and that for electrons is the insulator's conduction edge less the channel's. By our own rule, the glass's valence edge passes over one filled level for every 20 anions, which in oxides usually puts it 0.2 to 0.7 eV under the highest, and with nitrogen can put it further. Its conduction edge passes over up to as many empty levels that are spread over fewer than ten atoms.", "run_times": ["r²SCAN and HSE06 on the channel's crystal (4 atoms): 11 s on 16 vCPUs (Intel Xeon).", "melt, quench and vibrations of the glass with PET-MAD, 6 runs (120 atoms): 3,302 to 3,759 s each on 4 vCPUs (AMD EPYC).", "r²SCAN relaxation of the glass in the DFT code, 6 runs (120 atoms): 122 to 417 s each on 16 vCPUs (AMD EPYC, Intel Xeon).", "levels of the glass in the DFT code, once with HSE06 and twice with dielectric-dependent PBE0, 6 runs (120 atoms): 398 to 7,417 s each on 16 vCPUs (AMD EPYC, Intel Xeon).", "melt and quench of the insulator on the channel with PET-MAD, 10 runs (302 atoms): 1,007 to 2,652 s each on 16 vCPUs (AMD EPYC, Intel Xeon).", "r²SCAN relaxation of the stack in the DFT code, 10 runs (392 atoms): 296 to 719 s each on 16 vCPUs (AMD EPYC, Intel Xeon)."]}